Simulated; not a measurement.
{"formula": "TiAl3", "space_group": "Pm-3m", "property": "dilute substitutional solute", "of": {"solute": "Sn"}, "method": {"name": "r²SCAN supercell, relaxed in a fixed cell and corrected for its strain", "program": "dft", "known_error": "In pure non-magnetic metals, plain r²SCAN missed 22 measured heats of solution by 0.13 eV on average and up to 0.5, 32 changes of volume by 0.6 Å³ and up to 3.8, with transition metals' the worst, and 18 bindings with a vacancy by 0.07 eV and up to 0.2, and all three heats at saturation were 0.3 to 0.7 eV too high; no compound was checked."}, "notes": ["One atom of Sn took the place of one of Al or Ti in a supercell of 48 atoms that repeats every 9.7 Å, and the atoms were relaxed in the fixed cell. Each of two unlike sites was calculated."], "caution": "Some of these results are doubtful; see the notes after them.", "values": {"replaces": "Al", "heat_of_solution_from_its_element_eV": 1.12, "chemical_potential_of_the_replaced_atom_for_that_heat_from_its_element_eV": -0.22, "heat_of_solution_at_saturation_eV": 1.12, "change_of_volume_Å3_per_solute_atom": 7.9, "strongest_binding_with_a_neighbouring_vacancy_that_is_not_rare_at_that_chemical_potential_eV": 0.31, "that_vacancy_is_of": "Ti"}, "structure": {"cell": {"a": 3.956}, "sites": [["Ti", "1a", 0, 0, 0], ["Al", "3c", 0, 0.5, 0.5]], "relaxed_in": "r²SCAN", "starting_structure": "a calculated one from the Materials Cloud three-dimensional crystals database, as copied in the data set Massive Atomic Diversity"}, "ground_state": {"method": "r²SCAN", "program": "dft", "energy_above_hull_meV_per_atom": 33, "magnetic_order": "none"}, "notes_on_the_results": {"notes": ["Its heat of solution on Al is 1.12 eV, counted from grey Sn (space group Fd-3m). That is for the growth of the host that favours the solute most, with a chemical potential, counted from the element at 0 K, of −0.22 eV for Al, in equilibrium with solid Ti₃Al₇ from Alexandria. The heat would be 1.93 eV on Ti, in the growth that favours each. So those differences needn't be site preferences. The Sn prefers the site of Al to that of Ti by 1.47 eV where the host is grown poorest in Al, and the site of Al to that of Ti by 0.59 eV where it is poorest in Ti. None of the compounds of Sn that were calculated would form first in that growth, so the heat at saturation is the same. The higher the heat at saturation, the less dissolves. r²SCAN puts grey tin about 0.1 eV too low beside the metal, which raises a heat that is counted from it.", "With the Sn on Al, relaxing moves the nearest atoms: 4 Ti by 0.03 Å outwards; 8 Al by 0.07 Å outwards. The Sn stays on the site, and as nearest neighbours has 4 Ti at 2.83 Å and 8 Al at 2.87 Å. By the cell's stress and the host's bulk modulus, each atom of Sn would swell the crystal by 7.9 Å³, or 51% of a mean atom's volume. For the fixed cell's strain, 0.02 eV has been taken off its energy there. This state has no moments, and no run started with one on the solute.", "On Ti the Sn would change the volume by +13.2 Å³, and has 12 Al at 2.84 Å.", "Its binding energy with a vacancy of Ti at 2.80 Å is 0.31 eV, so they attract. There the Sn, which is on Al, moves 0.12 Å towards the empty site. With other neighbours it is 0.38 eV for Al at 2.80 Å. Each is counted from the solute and the vacancy in cells of their own, with every cell corrected for its strain. A lone vacancy takes 0.19 eV on Ti and 0.85 eV on Al, in the growth for which the heat of solution is given. A kind that takes over 0.3 eV more than the cheapest is rare, and its binding doesn't count.", "A vacancy of Ti at 2.80 Å gains 0.31 eV beside the Sn, and alone takes only 0.19 eV in the growth for which the heat of solution is given. So by these energies the Sn would make its own vacancy, and dissolve more cheaply than the heat of solution says, which is for the lone atom.", "No site between the atoms was calculated. Each cell was relaxed again after the Sn, or a lone vacancy's neighbour, had been pushed 0.3 Å off its place, so that no symmetry could hold it. That gained no more than 0.02 eV. A lower form may still have been missed. Zero-point motion and the entropy of vibrations are left out.", "The remaining notes are on the crystal's structure and ground state.", "The crystal lies 33 meV per atom above another structure of this formula, in space group I4/mmm."]}, "run_times": {"this_property": ["Choice of a supercell: 3 s on 16 vCPUs (Intel Xeon).", "r²SCAN single point, 3 runs (4 atoms, 2,592 k-points): 10 to 18 s each on 4 vCPUs, summing to 45 s.", "r²SCAN single point, 12 runs: from 23 s (48 atoms, 3×3×3 k-mesh, spin-polarised) to 2.9 min (47 atoms, 6×6×6 k-mesh) on 16 vCPUs (AMD EPYC), summing to 15 min.", "r²SCAN relaxation in a fixed cell, 18 runs (3×3×3 k-mesh): from 14 s (48 atoms, 4 steps) to 43 s (47 atoms, 5 steps) on 16 vCPUs (AMD EPYC), summing to 8.6 min.", "Together these used 6.3 vCPU-hours.", "Its runs, timed or not, include those on the perfect crystal, but not any shared ones behind its elements' energies and its competing phases."]}}